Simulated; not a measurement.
{"formula": "Ag5GaCl8", "space_group": "I-4", "property": "band gap", "method": {"name": "HSE06, without phonons or spin–orbit coupling, but for the values that name the coupling", "program": "dft", "known_error": "In our tests on 80 compounds of Cu or Ag, HSE06 missed the measured gap by 0.35 eV on average, and was usually too narrow."}, "caution": "The crystal's structure or ground state is in some doubt; see the notes after the results.", "structure": {"cell": {"a": 7.962, "c": 11.911}, "sites": [["Ag", "2a", 0, 0, 0], ["Ag", "8g", 0.195, 0.3356, 0.7262], ["Ga", "2c", 0, 0.5, 0.25], ["Cl", "8g", 0.0157, 0.7358, 0.3451], ["Cl", "8g", 0.0612, 0.2842, 0.913]], "relaxed_in": "r²SCAN+rVV10", "starting_structure": "a calculated one from the Alexandria database"}, "values": {"band_gap_eV": 3.03, "gap_type": "direct", "valence_top_at": "Γ", "conduction_bottom_at": "Γ", "least_direct_gap_eV": 3.03, "band_gap_with_spin_orbit_eV": 3.0}, "ground_state": {"method": "r²SCAN+rVV10", "program": "dft", "energy_above_hull_meV_per_atom": 100, "band_gap_eV": 2.01, "magnetic_order": "none"}, "notes_on_the_results": {"notes": ["The gap with spin–orbit coupling is HSE06's, less the 0.03 eV that the coupling takes from the gap in r²SCAN on this structure.", "The remaining notes are on the crystal's structure and ground state.", "The crystal's relaxation moved far from the starting structure."]}, "run_times": {"this_property": ["HSE06 single point with band energies (14 atoms, 3×3×3 k-mesh, bands at 3 k-points): 34 s on 16 vCPUs (AMD EPYC).", "r²SCAN single point, 2 runs (14 atoms): 17 s (3×3×3 k-mesh) and 29 s (5×5×5 k-mesh) on 4 vCPUs (Intel Xeon).", "r²SCAN single point with band energies, 2 runs (14 atoms, 3×3×3 k-mesh): 17 s (bands at 3 k-points) and 39 s (bands at 35 k-points) on 4 vCPUs (Intel Xeon).", "r²SCAN+SOC single point with band energies (14 atoms, 3×3×3 k-mesh, with a search for the band edges over many further k-points): 59 s on 16 vCPUs (Intel Xeon).", "Together these used 32 vCPU-minutes.", "Of these, the runs added for a study of the band edges with spin–orbit coupling (methods run: r²SCAN, r²SCAN+SOC) used 23 vCPU-minutes.", "A calculation may also rest on runs that weren't added for it."]}}